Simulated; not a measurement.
{"formula": "C10H12N2", "space_group": "P2_1/c", "property": "band gap", "method": {"name": "HSE06, without phonons or spin–orbit coupling, but for the values that name the coupling", "program": "dft", "known_error": "In our tests on crystals of molecules or rare-gas atoms, HSE06's gap was 2 to 4.6 eV narrower than our G₀W₀'s and 3.8 narrower than one measured band gap, though 0.3 above one edge of absorption."}, "structure": {"cell": {"a": 4.99, "b": 7.231, "c": 11.174, "beta": 96.61}, "sites": [["C", "4e", 0.1362, 0.0794, 0.1491], ["C", "4e", 0.0974, 0.1068, 0.2719], ["C", "4e", 0.2984, 0.0108, 0.3417], ["C", "4e", 0.3613, 0.5314, 0.6478], ["C", "4e", 0.3512, 0.5124, 0.9748], ["H", "4e", 0.059, 0.6881, 0.1941], ["H", "4e", 0.0129, 0.1322, 0.0709], ["H", "4e", 0.2265, 0.0878, 0.5164], ["H", "4e", 0.2847, 0.6492, 1.002], ["H", "4e", 0.4631, 0.5847, 0.5751], ["H", "4e", 0.3844, 0.156, 0.7121], ["N", "4e", 0.4553, 0.572, 0.7643]], "relaxed_in": "r²SCAN+rVV10", "starting_structure": "a measured one from the Crystallography Open Database"}, "values": {"band_gap_eV": 5.03, "gap_type": "direct", "valence_top_at": "Γ", "conduction_bottom_at": "Γ", "least_direct_gap_eV": 5.03, "band_gap_with_spin_orbit_eV": 5.03}, "ground_state": {"method": "r²SCAN+rVV10", "program": "dft", "energy_above_hull_meV_per_atom": 151, "band_gap_eV": 4.21, "magnetic_order": "none"}, "notes_on_the_results": {"notes": ["Spin–orbit coupling doesn't change the gap in r²SCAN on this structure, and so is taken not to change HSE06's.", "The remaining notes are on the crystal's structure and ground state.", "Its volume ends 10% smaller than in the measured structure from which it began. The calculation leaves out thermal and zero-point expansion."]}, "run_times": {"this_property": ["HSE06 single point with band energies (48 atoms, 16 k-points, bands at 4 k-points): 26 s on 16 vCPUs (Intel Xeon).", "r²SCAN single point, 2 runs (48 atoms): 5 s (30 k-points) and 22 s (108 k-points) on 16 vCPUs (Intel Xeon).", "r²SCAN single point with band energies, 2 runs (48 atoms, 30 k-points): 7 s (bands at 5 k-points) and 14 s (bands at 80 k-points) on 16 vCPUs (Intel Xeon).", "r²SCAN+SOC single point with band energies (48 atoms, 30 k-points, with a search for the band edges over many further k-points): 25 s on 16 vCPUs (Intel Xeon).", "Together these used 26 vCPU-minutes.", "Of these, the runs added for a study of the band edges with spin–orbit coupling (methods run: r²SCAN, r²SCAN+SOC) used 19 vCPU-minutes.", "A calculation may also rest on runs that weren't added for it."]}}